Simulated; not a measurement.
{"formula": "ZnCrAsO6", "space_group": "P4_2nm", "property": "effective masses", "method": {"name": "r²SCAN+U without spin–orbit coupling or phonons, as the bare bands' conductivity masses, averaged over each edge's carriers at 300 K", "program": "The DFT code and BoltzTraP2 26.3.1", "known_error": "We have no test on magnets, whose masses depend strongly on the functional and the U."}, "notes": ["A carrier's mass is the harmonic mean over directions.", "The distance to the next band is the least at one k-point, among the states within 0.1 eV of the edge.", "A density-of-states mass is that of one band with both spins which would hold as many carriers.", "The moments are held in their order, which a real crystal may have lost at 300 K. Another order, even of nearly the same energy, can halve or double a heavy mass.", "These masses can depend strongly on the U, and with the same U two codes differed by a quarter in one of our tests. Real carriers in such a crystal may hop as small polarons, which are left out.", "Coordinates of k are in the reciprocal axes of the conventional cell.", "The remaining notes are on the crystal's structure and ground state.", "r²SCAN+U can choose the wrong magnetic order, or give one to a crystal that really has none."], "caution": "Some of these results are doubtful; see the notes after them.", "structure": {"cell": {"a": 4.424, "c": 8.806}, "sites": [["Zn", "2a", 0, 0, 0], ["Cr", "2a", 0, 0, 0.3349], ["As", "2a", 0, 0, 0.6637], ["O", "4c", 0.1837, 0.1837, 0.4984], ["O", "4c", 0.2082, 0.2082, 0.8159], ["O", "4c", 0.2145, 0.2145, 0.1725]], "relaxed_in": "r²SCAN+U (U = 1 eV on Cr)", "starting_structure": "a calculated one from the Alexandria database"}, "values": {"electron_mass_mₑ": 2.9, "electron_masses_by_direction_mₑ": {"in the ab plane": 2.3, "along c": 6.6}, "electron_density_of_states_mass_mₑ": 6.5, "effective_density_of_conduction_states_at_300_K_per_cm3": 4.1e+20, "conduction_bottom_at": "near k = (0.34, 0.34, 0)", "distance_to_the_next_conduction_band_of_its_spin_eV": 0.0, "distance_to_the_conduction_bottom_of_the_other_spin_eV": 1.48, "hole_mass_mₑ": 1.6, "hole_masses_by_direction_mₑ": {"in the ab plane": 1.8, "along c": 1.3}, "hole_density_of_states_mass_mₑ": 0.97, "effective_density_of_valence_states_at_300_K_per_cm3": 2.4e+19, "valence_top_at": "Γ", "distance_to_the_next_valence_band_of_its_spin_eV": 0.41, "distance_to_the_valence_top_of_the_other_spin_eV": 0.31}, "ground_state": {"method": "r²SCAN+U", "program": "dft", "energy_above_hull_meV_per_atom": 147, "magnetic_order": "ferromagnetic"}, "notes_on_the_results": {"notes": ["HSE06 puts the conduction bottom at R, so the electrons' masses may differ from these.", "The gap of these bands, 0.16 eV, is well under HSE06's, 1.10, but HSE06 can overstate the gaps of such compounds, so either may be the nearer.", "The real crystal may be a metal, without these band edges.", "The remaining notes are on the crystal's structure and ground state.", "In our tests on oxides of tetravalent or pentavalent Cr, so narrow a gap in r²SCAN with a U was typically a quarter of HSE06's. So it may be several times too narrow, though the only one that we could set against measurement was too wide."]}, "run_times": {"this_property": ["r²SCAN+U single point with band energies, 7 runs (18 atoms, 288 k-points, spin-polarised): from 17 s (bands at 1 k-point) to 70 s (bands at 320 k-points) on 16 vCPUs (AMD EPYC), summing to 4.6 min.", "BoltzTraP2, band interpolation and Boltzmann transport (18 atoms, 9 bands, 512 irreducible k-points): 20 s on 4 vCPUs (Intel Xeon).", "Together these used 74 vCPU-minutes."]}}